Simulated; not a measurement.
{"series": "A molecule parts over two of the surface's atoms (the proton's relay: none; the surface: hydroxylated monoclinic ZrO₂(001), with 7.5 bridging OH per nm²; the atoms to which its halves are drawn: Zr and OH)", "what_changes": "the etchant", "about": "These values are gathered from the members' own records, and the series may have further members that aren't given here. A pair of members is compared in the methods that have both. The methods disagree on it if two put it in opposite orders, each by more than any stated margin, and it's otherwise too close to tell if one is within that margin. Signs are counted likewise. A percentage is null where the mean size is within the margin. Agreement between methods doesn't show that they're right.", "quantities": [{"quantity": "the largest rise on the whole way from the reactants to the products, any desorption included, in eV", "methods_and_checks": ["Plane-wave PAW DFT on slabs in VASP 6.6.1, with no zero-point terms. A learned potential proposed the structures, r²SCAN+rVV10 converged them, and any other method is a single point on those. This sort of step hasn't been checked against measurements. Where 17 saddles from the same search were set against experiments, mostly for small molecules on silicon and metals, r²SCAN+rVV10's energy from the gas was off by 0.38 eV on average (70% of their mean size), and too low in 16. These checks, and any counts of repeated searches, are from calculations in our DFT code, another code. The quickest 26 of 28 steps that were searched afresh in both codes had the same sort of outcome, though in one a search found only a part of the path. Their r²SCAN+rVV10 barriers and other energies differed by a mean 0.018 eV (under 2%), and by at most 0.05 eV but for two reaction energies (0.13 and 0.28 eV), whose searches probably found different products. The other 2 weren't compared. RPBE has no dispersion term, so can put a state that dispersion binds, as it does a large adsorbed molecule, far too high. The methods' agreement is therefore also counted without it."], "members": [{"member": "HBr", "note": "No saddle was found.", "r²SCAN+rVV10": 1.28, "HSE06-D3(BJ)": 1.18, "rev-vdW-DF2": 1.1, "RPBE": 0.39}, {"member": "HCl", "note": "A path with no barrier was found. The rise from the adsorbed complex is unknown."}, {"member": "HI", "note": "Its own record lists a doubt.", "r²SCAN+rVV10": 1.24, "HSE06-D3(BJ)": 1.11, "rev-vdW-DF2": 1.04, "RPBE": 0.3}], "agreement": {"margin": 0.03, "all methods but RPBE": {"on_each_member's_sign": {"agree": 2, "disagree": 0}, "on_each_pair's_order": {"agree": 1, "disagree": 0}}, "all methods": {"on_each_member's_sign": {"agree": 2, "disagree": 0}, "on_each_pair's_order": {"agree": 1, "disagree": 0}}, "HSE06-D3(BJ) against r²SCAN+rVV10": {"on_each_member's_sign": {"agree": 2, "disagree": 0}, "on_each_pair's_order": {"agree": 1, "disagree": 0}, "mean_difference": -0.115, "mean_absolute_difference_as_percent_of_the_mean_size": 9.1, "mean_absolute_difference_in_changes_between_members_as_percent_of_their_mean_size": 75.0}, "rev-vdW-DF2 against r²SCAN+rVV10": {"on_each_member's_sign": {"agree": 2, "disagree": 0}, "on_each_pair's_order": {"agree": 1, "disagree": 0}, "mean_difference": -0.19, "mean_absolute_difference_as_percent_of_the_mean_size": 15.1, "mean_absolute_difference_in_changes_between_members_as_percent_of_their_mean_size": 50.0}, "RPBE against r²SCAN+rVV10": {"on_each_member's_sign": {"agree": 2, "disagree": 0}, "on_each_pair's_order": {"agree": 1, "disagree": 0}, "mean_difference": -0.915, "mean_absolute_difference_as_percent_of_the_mean_size": 72.6, "mean_absolute_difference_in_changes_between_members_as_percent_of_their_mean_size": 125.0}}}, {"quantity": "the adsorption energy, in eV", "methods_and_checks": ["Plane-wave PAW DFT on slabs in VASP 6.6.1, with no zero-point terms. A learned potential proposed the structures, r²SCAN+rVV10 converged them, and any other method is a single point on those. This sort of step hasn't been checked against measurements. Where 17 saddles from the same search were set against experiments, mostly for small molecules on silicon and metals, r²SCAN+rVV10's energy from the gas was off by 0.38 eV on average (70% of their mean size), and too low in 16. These checks, and any counts of repeated searches, are from calculations in our DFT code, another code. The quickest 26 of 28 steps that were searched afresh in both codes had the same sort of outcome, though in one a search found only a part of the path. Their r²SCAN+rVV10 barriers and other energies differed by a mean 0.018 eV (under 2%), and by at most 0.05 eV but for two reaction energies (0.13 and 0.28 eV), whose searches probably found different products. The other 2 weren't compared. RPBE has no dispersion term, so can put a state that dispersion binds, as it does a large adsorbed molecule, far too high. The methods' agreement is therefore also counted without it."], "members": [{"member": "HBr", "r²SCAN+rVV10": -0.41, "HSE06-D3(BJ)": -0.45, "rev-vdW-DF2": -0.37, "RPBE": 0.05}, {"member": "HCl", "r²SCAN+rVV10": -0.41, "HSE06-D3(BJ)": -0.41, "rev-vdW-DF2": -0.36, "RPBE": 0.01}, {"member": "HI", "note": "Its own record lists a doubt.", "r²SCAN+rVV10": -0.46, "HSE06-D3(BJ)": -0.56, "rev-vdW-DF2": -0.41, "RPBE": 0.14}], "agreement": {"margin": 0.03, "all methods but RPBE": {"on_each_member's_sign": {"agree": 3, "disagree": 0}, "on_each_pair's_order": {"agree": 2, "disagree": 0, "too_close_to_tell": 1}}, "all methods": {"on_each_member's_sign": {"agree": 0, "disagree": 2, "too_close_to_tell": 1}, "on_each_pair's_order": {"agree": 0, "disagree": 3}}, "HSE06-D3(BJ) against r²SCAN+rVV10": {"on_each_member's_sign": {"agree": 3, "disagree": 0}, "on_each_pair's_order": {"agree": 2, "disagree": 0, "too_close_to_tell": 1}, "mean_difference": -0.0467, "mean_absolute_difference_as_percent_of_the_mean_size": 10.9, "mean_absolute_difference_in_changes_between_members_as_percent_of_their_mean_size": 200.0}, "rev-vdW-DF2 against r²SCAN+rVV10": {"on_each_member's_sign": {"agree": 3, "disagree": 0}, "on_each_pair's_order": {"agree": 2, "disagree": 0, "too_close_to_tell": 1}, "mean_difference": 0.0467, "mean_absolute_difference_as_percent_of_the_mean_size": 10.9, "mean_absolute_difference_in_changes_between_members_as_percent_of_their_mean_size": 20.0}, "RPBE against r²SCAN+rVV10": {"on_each_member's_sign": {"agree": 0, "disagree": 2, "too_close_to_tell": 1}, "on_each_pair's_order": {"agree": 0, "disagree": 2, "too_close_to_tell": 1}, "mean_difference": 0.493, "mean_absolute_difference_as_percent_of_the_mean_size": 115.6, "mean_absolute_difference_in_changes_between_members_as_percent_of_their_mean_size": 360.0}}}, {"quantity": "the reaction energy, in eV", "methods_and_checks": ["Plane-wave PAW DFT on slabs in VASP 6.6.1, with no zero-point terms. A learned potential proposed the structures, r²SCAN+rVV10 converged them, and any other method is a single point on those. This sort of step hasn't been checked against measurements. Where 17 saddles from the same search were set against experiments, mostly for small molecules on silicon and metals, r²SCAN+rVV10's energy from the gas was off by 0.38 eV on average (70% of their mean size), and too low in 16. These checks, and any counts of repeated searches, are from calculations in our DFT code, another code. The quickest 26 of 28 steps that were searched afresh in both codes had the same sort of outcome, though in one a search found only a part of the path. Their r²SCAN+rVV10 barriers and other energies differed by a mean 0.018 eV (under 2%), and by at most 0.05 eV but for two reaction energies (0.13 and 0.28 eV), whose searches probably found different products. The other 2 weren't compared. RPBE has no dispersion term, so can put a state that dispersion binds, as it does a large adsorbed molecule, far too high. The methods' agreement is therefore also counted without it."], "members": [{"member": "HBr", "note": "It's to the lowest product found, which is at another bond or site than the path. The path's own is +0.18 eV in r²SCAN+rVV10. r²SCAN+rVV10 chose that product, and in RPBE the record's other one is lower.", "r²SCAN+rVV10": 0.05, "HSE06-D3(BJ)": -0.16, "rev-vdW-DF2": 0.05}, {"member": "HCl", "note": "It's to the lowest product found, which is at another bond or site than the path. The path's own is +0.23 eV in r²SCAN+rVV10. r²SCAN+rVV10 chose that product, and in RPBE the record's other one is lower.", "r²SCAN+rVV10": 0.01, "HSE06-D3(BJ)": -0.11, "rev-vdW-DF2": 0.02, "RPBE": 0.07}, {"member": "HI", "note": "Its own record lists a doubt.", "r²SCAN+rVV10": 0.21, "rev-vdW-DF2": 0.15, "RPBE": -0.02}]}]}